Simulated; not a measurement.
{"formula": "Sr3Sc2O6", "space_group": "I4/mmm", "property": "Seebeck coefficient against doping and temperature", "of": {"carriers": "electrons"}, "method": {"name": "Boltzmann equation at a constant relaxation time, on r²SCAN's bands with spin–orbit coupling", "program": "The DFT code and BoltzTraP2 26.3.1", "known_error": "In our only tests with gaps over 1 eV in r²SCAN, on three oxides and TiCoSb, whose gaps reach 2.2 eV, it fell short of all 14 measured coefficients, typically by a third. Our checks add no k-points between the lines that a note describes, so a value can occasionally be off by several times what they show, above all where many bands cross near an edge, as in a supercell."}, "notes": ["Each mass is that of one parabolic band with as many electrons and the same conductivity or Seebeck coefficient.", "While one sign of carrier conducts, the coefficient depends on how the relaxation time changes with energy, and not on its length. The second set of values has scattering in proportion to the density of states, which in doped crystals missed measurements by more, nearly always falling short, and sometimes had the wrong sign.", "The highest power factor is sought among the dopings of 10¹⁷ to 10²¹ per cm³ that give the coefficient the carriers' own sign, and leave the Fermi level within 0.5 eV of the gap.", "Doping only moves the Fermi level in the static crystal's bands, which is crude at 10²¹ per cm³. Phonon drag and polarons are left out, and whether the crystal can be so doped or so heated isn't calculated.", "The remaining notes are on the crystal's structure and ground state.", "The gap in r²SCAN is typically 20 to 30% too narrow, by our tests."], "caution": "Some of these results are doubtful; see the notes after them.", "structure": {"cell": {"a": 4.056, "c": 20.066}, "sites": [["Sr", "2a", 0, 0, 0], ["Sr", "4e", 0, 0, 0.1811], ["Sc", "4e", 0, 0, 0.3986], ["O", "4e", 0, 0, 0.3013], ["O", "8g", 0, 0.5, 0.0826]], "relaxed_in": "r²SCAN", "starting_structure": "a calculated one, made by putting other elements into a structure from the Materials Project or the Crystallography Open Database and relaxing it with the learned potential PET-OMat"}, "values": {"net_doping_per_cm3": [1e+18, 1e+19, 1e+20, 1e+21], "seebeck_coefficient_microvolt_per_K": {"300 K": [-564, -366, -169, -27], "600 K": [-624, -426, -228, -53], "900 K": [-659, -461, -262, -77]}, "seebeck_coefficient_with_scattering_by_density_of_states_microvolt_per_K": {"300 K": [-564, -365, -168, -25], "600 K": [-622, -424, -225, -49], "900 K": [-655, -457, -258, -70]}, "seebeck_coefficient_by_axis_microvolt_per_K": {"a": {"300 K": [-564, -366, -169, -27], "600 K": [-624, -426, -228, -53], "900 K": [-659, -461, -262, -76]}, "c": {"300 K": [-621, -423, -222, -34], "600 K": [-682, -483, -282, -119], "900 K": [-834, -636, -444, -391]}}, "conductivity_over_relaxation_time_1e18_per_ohm_m_s": {"300 K": [0.021, 0.21, 2.1, 20], "600 K": [0.021, 0.21, 2.1, 20], "900 K": [0.021, 0.21, 2.0, 20]}, "conductivity_over_relaxation_time_by_axis_1e18_per_ohm_m_s": {"a": {"300 K": [0.032, 0.32, 3.2, 30], "600 K": [0.031, 0.31, 3.1, 30], "900 K": [0.031, 0.31, 3.1, 29]}, "c": {"300 K": [6.4e-06, 6.5e-05, 0.00076, 0.018], "600 K": [1e-05, 0.0001, 0.0011, 0.019], "900 K": [1.5e-05, 0.00015, 0.0016, 0.041]}}, "fermi_level_above_the_conduction_band_bottom_eV": {"300 K": [-0.12, -0.06, 0.02, 0.26], "600 K": [-0.27, -0.15, -0.02, 0.26], "900 K": [-0.44, -0.26, -0.07, 0.26]}, "conductivity_mass_in_electron_masses": {"300 K": [1.3, 1.3, 1.3, 1.4], "600 K": [1.4, 1.4, 1.4, 1.4], "900 K": [1.4, 1.4, 1.4, 1.4]}, "seebeck_mass_in_electron_masses": {"300 K": [1.7, 1.7, 1.6, 0.89], "600 K": [1.4, 1.4, 1.3, 0.89], "900 K": [1.2, 1.2, 1.2, 0.88]}, "highest_power_factor_over_relaxation_time_1e10_W_per_m_K2_s": {"300 K": 6.0, "600 K": 12, "900 K": 17}, "doping_at_that_power_factor_per_cm3": {"300 K": 1e+20, "600 K": 2e+20, "900 K": 3e+20}, "seebeck_coefficient_at_that_power_factor_microvolt_per_K": {"300 K": -166, "600 K": -169, "900 K": -168}, "gap_of_these_bands_eV": 3.03}, "ground_state": {"method": "r²SCAN", "program": "dft", "energy_above_hull_meV_per_atom": 35, "magnetic_order": "none"}, "notes_on_the_results": {"notes": ["The bands have a gap of 3.03 eV, against a gap of 3.03 eV without spin–orbit coupling.", "Within 0.3 eV of their bottom, the conduction bands have minima at the zone-boundary point k = (0.5, 0.5, 0) (one valley). Here k is in the reciprocal axes of the conventional cell. Valleys with a barrier of under 15 meV between them count as one. Where two bands cross, the interpolation can make the crossing look like a valley.", "The sums count the calculated bands' states within 1.2 eV of the band edges, with BoltzTraP2's limit on the Fermi function's argument (fd._FD_XMAX) set to 60. For the second set, our script finds the mean squared velocity at each energy in bins of 0.005 meV, on up to eight randomly shifted k-meshes.", "BoltzTraP2 interpolated the bands from 154 k-points that symmetry leaves distinct, and misses further points near the edges by about 1 meV. The crystal's lattice planes lie up to 10.0 Å apart, so each k-point near a band edge was put on a line of 12 across the zone, at right angles to those planes. As a check, the sums were repeated with lines of half as many, and with a Fourier series that is smoother from one line to the next, each time with other random shifts. That changes the given tables of Seebeck coefficients and conductivities by 4% or less, with a coefficient's size taken as at least 86 μV/K and at most 500.", "The values without an axis are for grains of all orientations side by side. It can conduct under 5% as well along c as it does at best, so the coefficient there is of little use."]}, "run_times": {"this_property": ["r²SCAN+SOC single point with band energies, 2 runs (11 atoms, 64 k-points): 10 s (bands at 30 k-points) and 14 s (bands at 62 k-points) on 16 vCPUs (AMD EPYC).", "r²SCAN+SOC single point with band energies (11 atoms, 64 k-points, bands at 92 k-points): 1.8 min on 4 vCPUs (Intel Xeon).", "BoltzTraP2, band interpolation and Boltzmann transport, 3 runs (11 atoms, 6 bands): from 14 s to 17 s (both of those: 154 irreducible k-points) on 4 vCPUs (AMD EPYC), summing to 45 s.", "BoltzTraP2, band interpolation and search for valleys (11 atoms, 6 bands, 68 irreducible k-points): 3 s on 4 vCPUs (AMD EPYC).", "Together these used 17 vCPU-minutes."]}}